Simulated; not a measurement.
{"formula": "Rb2CrU2Se6", "space_group": "C2/m", "property": "refractive index and optical absorption", "method": {"name": "r²SCAN+rVV10 by independent particles, moved to HSE06's gap, without excitons, local fields, phonons or spin–orbit coupling", "program": "dft"}, "notes": ["HSE06 can open a false gap in a magnetic chalcogenide, pnictide or intermetallic compound of V, Cr, Fe, Co or Ni that is really a metal, or make a real gap far too wide: in one of our tests three times the measured one.", "Coordinates of k are in the reciprocal axes of the conventional cell.", "The remaining notes are on the crystal's structure and ground state.", "A partly filled 5f shell has several states in r²SCAN, and a calculation can end in one that is up to 0.1 eV per atom above the lowest, with another gap and another ranking of the magnetic orders.", "The ground state's moments on uranium are the spins alone, without the orbital moments that spin–orbit coupling brings. The real moments on uranium, and their order, may be quite different, or they may vanish.", "r²SCAN puts the filled 5f levels of uranium too high and the empty ones too low, so the real gap may be much wider than r²SCAN's.", "The ground state's two gaps alone don't show whether spin–orbit coupling has inverted the bands.", "r²SCAN+rVV10 can choose the wrong magnetic order, or give one to a crystal that really has none."], "caution": "Some of these results are doubtful; see the notes after them.", "structure": {"cell": {"a": 7.124, "b": 12.028, "c": 8.406, "beta": 107}, "sites": [["Rb", "4g", 0, 0.1727, 0], ["Cr", "2c", 0, 0, 0.5], ["U", "4h", 0, 0.3326, 0.5], ["Se", "4i", 0.2418, 0, 0.3133], ["Se", "8j", 0.2208, 0.1538, 0.6904]], "relaxed_in": "r²SCAN+rVV10", "starting_structure": "a calculated one from the Alexandria database"}, "values": {"refractive_index_at_589_nm": null, "onset_of_direct_absorption_at_1_per_μm_eV": null}, "ground_state": {"method": "r²SCAN+rVV10", "program": "dft", "energy_above_hull_meV_per_atom": 48, "magnetic_order": "ferromagnetic"}, "notes_on_the_results": {"notes": ["The unshifted direct gap is under 0.15 eV. The dipoles grow as one over that gap, and a shift doesn't shrink them, so the absorption near the edge can be far too high. So none of the figures in these notes is given as a value.", "Optical spectrum by independent particles, in the DFT code with r²SCAN+rVV10, without excitons, local fields, phonons or spin–orbit coupling. Every transition is moved up by 0.46 eV, which makes the least direct gap 0.56 eV, as in HSE06. The band gap in HSE06 is 0.39 eV, and without phonons nothing is absorbed between the two.", "The transition across r²SCAN+rVV10's least direct gap, at the zone-boundary point k = (0.5, 0.5, −0.5), is weak: its Kane energy 2|p|²/m is 0.03 eV, as a mean over polarisations. The first one at that point whose mean Kane energy is 1 eV or more lies 3.05 eV higher.", "Averaged over polarisations, absorption reaches 1 per μm (10⁴ cm⁻¹) at 0.56 eV, which is 0.17 eV above the band gap of 0.39 eV, and 10 per μm at 0.69 eV. At 589 nm (2.10 eV) it is 3.7 per μm.", "Some polarisation reaches 1 per μm at 0.56 eV, and at 1.79 eV all of them do, a spread of 1.23 eV. The first polarisation lies along a and the last nearly perpendicular to the ab plane, 82° apart.", "Up to 8 eV, the mean ε₂, smoothed by 0.1 eV, has peaks of 9.2 at 0.8 eV, 2.7 at 2.8 eV and 6.2 at 4.4 eV.", "With the ions held, the mean permittivity is 9.96 in the static limit, for a long-wave index of 3.16 and a birefringence of 1.382. At 589 nm the mean refractive index is 2.42 (2.37 along c, 2.41 perpendicular to the bc plane and 2.47 along b), with a birefringence of 0.100. That photon's energy lies above the direct gap, so the index there is the real part of a complex one, and can change fast with the wavelength. The mean index rises by 0.5919 from 656 to 486 nm, for an Abbe number of 2.4, which doesn't count, since the crystal absorbs at or near those wavelengths.", "Sunlight (AM1.5G) offers 67.0 mA/cm² above the band gap of 0.39 eV, of which a film 500 nm thick on a mirror, with no reflection at its front, absorbs 63.6 by direct transitions. With only the radiative loss of a perfect absorber with that gap, the film's efficiency would be 8.8%.", "The shift exceeds the gap that it corrects, so the strength of the absorption near the edge is uncertain. In a magnet one shift for all transitions is crude, and those within an ion's own shell, which colour many such crystals, are missing. With uranium, spin–orbit coupling could lower the edge by anything from almost nothing to about 1.2 eV, and no value from this spectrum is corrected for that. If p, d or f levels of uranium form a band edge, spin–orbit coupling mixes them, which can brighten a weak or forbidden transition, though not one that parity forbids, and can shrink the spread between polarisations. r²SCAN+rVV10 misplaces the f levels of uranium, so the transitions from or to them are unreliable."], "on_the_method": {"known_error": "Our tests don't cover a spectrum that fails its checks."}}, "run_times": {"this_property": ["HSE06 single point with band energies, 3 runs (11 atoms, 3×3×3 k-mesh, spin-polarised): from 13 min (bands at 8 k-points) to 64 min (bands at 7 k-points) on 16 vCPUs, summing to 2.0 h.", "PBEsol+U single point, 8 runs (11 atoms, 8 k-points, spin-polarised): 12 s to 3.8 min each on 4 vCPUs, summing to 8.2 min.", "PBEsol+U search for the lowest filling of the orbitals (11 atoms, 8 k-points, spin-polarised, light settings): 10 min on 4 vCPUs (Intel Xeon).", "HSE06 single point with band energies, with its SCF unconverged (11 atoms, 3×3×3 k-mesh, bands at 7 k-points, spin-polarised): 3.3 min on 16 vCPUs (Intel Xeon).", "r²SCAN+rVV10 single point with independent-particle optics, with its SCF unconverged (11 atoms, 320 k-points, 90 empty bands, spin-polarised): 3.8 min on 16 vCPUs (AMD EPYC).", "r²SCAN+rVV10 single point with independent-particle optics (11 atoms, 320 k-points, 90 empty bands, k·p interpolation between the k-points, spin-polarised): 36 min on 32 vCPUs (AMD EPYC).", "r²SCAN+rVV10 single point with independent-particle optics (11 atoms, 320 k-points, 1 k-point for the optics, 44 empty bands, spin-polarised): 6.9 min on 16 vCPUs (Intel Xeon).", "Together these used 56 vCPU-hours."]}}